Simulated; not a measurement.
{"formula": "AgTaO3", "space_group": "R-3c", "property": "point defect", "of": {"defect": "Ta on Ag's site"}, "method": {"name": "r²SCAN supercell at one k-point, searched from several starting structures in PBEsol, relaxed in VASP, given its energies by single points in our DFT code, corrected for its size, and set against HSE06's band edges", "program": "VASP 6.6.1 for the supercells' structures, with our DFT code for their energies, our DFT code for the band edges and the permittivity, and pydefect 0.10.1 for the correction", "known_error": "This sort of defect wasn't checked systematically, but donors' levels deeper than 0.1 eV were 0.4 eV from measured ones on average, and anion vacancies' 0.6 eV; formation energies were 0.5 eV off for Schottky and Frenkel pairs, nearly all in halides, and a like calculation of neutral oxygen vacancies was 0.8 eV off. All those tests but the oxygen vacancies' had VASP's energies for the supercells, and not our DFT code's. The cells weren't relaxed again in our DFT code, which would usually change the energies only slightly."}, "notes": ["Each charge's spin was chosen at a k-point that splits degenerate levels, and in PBEsol unless another came close there, so a higher one may be the true one. Only the nearest neighbours are listed, so longer bonds may be left out. In such a compound of Ta, HSE06's gap may be too wide as well as too narrow, and the levels' depths err with it. The edges' error also passes into the formation energies of charged states, and of those with a shallow or localised carrier.", "The remaining notes are on the crystal's structure and ground state.", "r²SCAN puts Cu's and Ag's filled d levels too high, so such a compound's gap is typically 0.8 to 1.5 eV too narrow, and can close."], "caution": "Some of these results are doubtful; see the notes after them.", "structure": {"cell": {"a": 5.522, "c": 13.763}, "sites": [["Ag", "6a", 0, 0, 0.25], ["Ta", "6b", 0, 0, 0], ["O", "18e", 0.442, 0, 0.25]], "relaxed_in": "r²SCAN", "starting_structure": "a calculated one from the Materials Project"}, "values": {"host_band_gap_eV": 3.37, "stable_charges": [4, 3, 2, 1, 0], "further_charges_may_be_stable": true, "transition_levels": [{"charges": "+4/+3", "above_valence_band_eV": 3.36, "below_conduction_band_eV": 0.02, "kind": "shallow donor"}, {"charges": "+3/+2", "above_valence_band_eV": 3.36, "below_conduction_band_eV": 0.01, "kind": "shallow donor"}, {"charges": "+2/+1", "above_valence_band_eV": 3.37, "below_conduction_band_eV": 0.0, "kind": "shallow donor"}, {"charges": "+1/0", "above_valence_band_eV": 3.37, "below_conduction_band_eV": 0.0, "kind": "shallow donor"}], "formation_energy_with_fermi_level_at_valence_band_top_eV": {"+4": -4.14, "+3": -0.79, "+2": 2.58, "+1": 5.95, "0": 9.32}, "formation_energy_with_fermi_level_in_mid_gap_eV": 2.6, "growth_for_these_energies": {"chemical_potentials_from_elements_at_0_K_eV": {"Ta": -9.98, "Ag": -0.05}, "in_equilibrium_with": ["solid Ag₂Ta₄O₁₁ from the Materials Project", "solid Ag₃O from the Materials Project"]}}, "ground_state": {"method": "r²SCAN", "program": "our DFT code", "energy_above_hull_meV_per_atom": 0, "magnetic_order": "none"}, "notes_on_the_results": {"notes": ["Charges from +4 to +2 were calculated, in a supercell of 60 atoms whose images lie 9.6 Å apart. There, at one mean-value k-point, away from Γ, VASP relaxed twelve defect structures with PBEsol, and then, with r²SCAN, the best at each charge that the defect held. A relaxation stops, often at its first step in the second functional, once it is predicted to gain under 4 meV more in the first or 8 meV in the second, and that gain is counted. One that runs out of steps may have up to 50 meV left. The size correction (after Kumagai and Oba) uses a static permittivity taken as over 200. In our DFT code's perturbation theory with r²SCAN a polar vibration is too near zero in frequency to fix the permittivity, and that vibration is taken as real and very soft.", "Aligned by the mean electrostatic potential, HSE06's valence-band top lies 0.84 eV below r²SCAN's, and its conduction-band bottom 0.28 eV above r²SCAN's, whose gap is 2.25 eV with the supercell's settings. These values leave out spin–orbit coupling, which narrows the ground state's gap by 0.06 eV. Unless it is said below, a deep level stays put while those edges move, so its depth changes by that edge's shift.", "The formation energies and levels are from single points in our DFT code with r²SCAN, at the same k-point, on the structures that VASP relaxed: the perfect cell's and the defect's at charges of +4 and +2. The elements' energies are our DFT code's too, as the chemical potentials are. The structures, the spins, the orbitals that decide which states count and the band masses are VASP's. So are r²SCAN's own gap and band edges above.", "The level (+4/+3) is shallow: no deeper state of its electron was found by a search that began in PBEsol, and a hydrogen-like model with a calculated band mass of 0.48 free-electron masses binds it by roughly 0.016 eV. The level (+3/+2) is shallow: no deeper state of its electron was found by a search that began in PBEsol, and a hydrogen-like model with a calculated band mass of 0.48 free-electron masses binds it by under 0.01 eV. The level (+2/+1) is shallow: no supercell had that charge, and a hydrogen-like model with a calculated band mass of 0.48 free-electron masses binds it by under 0.01 eV. The level (+1/0) is shallow: no supercell had that charge, and a hydrogen-like model with a calculated band mass of 0.48 free-electron masses binds it by under 0.01 eV.", "At a charge of +4, it has 6 O at 1.97 to 2.11 Å, where Ag had 9 O at 2.44 to 2.81 Å (of which 3 O are now 3.34 to 3.39 Å away), and lies 0.6 Å off the site.", "By these energies the crystal can't form from O₂ at 1000 K and 1 bar (−1.10 eV for O), so the growth that needs the least of that gas is taken, whether or not it is the best.", "Where Ta has a partly filled d or f shell, its levels are less sure, since r²SCAN misplaces such a shell. No run was made at a charge of +1 and 0, so a deeper state there isn't ruled out. No run was made at a negative charge, since the search stops where PBEsol shows no level of the defect's own for more electrons, so such a state isn't ruled out.", "With the Fermi level less than 1.04 eV above the valence-band top its energy is below zero, so it would form until it had pushed the Fermi level back."]}, "run_times": {"this_property": ["Our DFT code, HSE06 single point with band energies (10 atoms, 4×4×4 k-mesh, bands at 2 k-points): 22 s on 16 vCPUs (AMD EPYC).", "Our DFT code, r²SCAN single point with band energies (10 atoms, 196 k-points, bands at 4 k-points): 9 s on 4 vCPUs (AMD EPYC).", "Our DFT code, r²SCAN DFPT Γ-point phonons, permittivity and Born charges with their ground state (10 atoms, 5×5×5 k-mesh, further k-points of its own for the field's response): 20 s on 16 vCPUs (AMD EPYC).", "Our DFT code, r²SCAN DFPT Γ-point phonons with their ground state (10 atoms, 8×8×8 k-mesh): 35 s on 16 vCPUs (AMD EPYC).", "pydefect, finite-size charge corrections, 24 runs: 2 to 4 s each on 4 vCPUs (AMD EPYC), summing to 62 s.", "Our DFT code, r²SCAN single point, 3 runs (60 atoms, 1 k-point): from 32 s to 36 s (charged cell) on 4 vCPUs (Intel Xeon), summing to 1.7 min.", "Its runs, timed or not, include those on the perfect crystal, and any on an element, but not those behind its hull of competing phases."]}}